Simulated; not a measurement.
{"formula": "CoRh5Zn4", "space_group": "P4/mmm", "property": "orbital make-up of the electronic states", "method": {"name": "r²SCAN, with Löwdin's projections of the states", "program": "our DFT code", "known_error": "In our tests on 61 crystals, our DFT code and VASP agreed within 0.05 eV on a centre and 1 point on a share nine times in ten, but another choice of orbitals often changes a share by 10 to 60% of itself, and typically moves a centre by 0.1 eV, or by 0.3 for an early metal's d and 0.7 for a metal's p."}, "notes": ["Our DFT code projects the states on free atoms' orbitals, made orthogonal by Löwdin's method, and our own script averages over energy, so counts and shares are approximate.", "A shell's centre is the mean energy of the middle 80% of its filled states, over all its element's atoms, and its marks are the means around their 10% and 90% points. Its count includes its share of the bonds, so a formally empty shell has one too.", "In our tests against measurement (in arXiv:1505.05245 and arXiv:2007.11150), r²SCAN put the d states of Zn and Cd 1.6 to 3.2 eV too high.", "Energies are from the Fermi level, and states are counted down to −12 eV, or −17 for Zn 3d. A shell may have gaps between its marks, so its centre is a mean and needn't be a level. Weight in a distant band can pull a mark far out, and the centre too.", "Densities of states are of both spins, and are converged to about 5%, except beside narrow peaks and in dips. Those at the Fermi level are averaged over about 0.1 eV, so beside a steep edge they take in its tail.", "The rest of the states lies in shells that aren't named, such as most elements' outer s, or in no orbital, as between the atoms. Most metals' empty p shells aren't projected on, so their neighbours' counts and shares take in part of that weight.", "The remaining notes are on the crystal's structure and ground state.", "r²SCAN puts the magnetic metals Cr, Fe and Co too low in energy beside many of their compounds, so one that has been made can seem unstable, most of all where that element is among its competing phases.", "r²SCAN can give a metal moments that are too large, or that the real one lacks, and can choose the wrong order."], "caution": "The crystal's structure or ground state is in some doubt; see the notes after the results.", "structure": {"cell": {"a": 2.985, "c": 14.882}, "sites": [["Co", "1a", 0, 0, 0], ["Rh", "1d", 0.5, 0.5, 0.5], ["Rh", "2h", 0.5, 0.5, 0.0967], ["Rh", "2h", 0.5, 0.5, 0.2993], ["Zn", "2g", 0, 0, 0.2006], ["Zn", "2g", 0, 0, 0.4001]], "relaxed_in": "r²SCAN", "starting_structure": "a calculated one from the Alexandria database"}, "values": {"filled_shells": {"Co 3d": {"electrons_per_atom": 7.4, "centre_eV": -3.74, "lower_mark_eV": -5.5, "upper_mark_eV": -1.4}, "Rh 4d": {"electrons_per_atom": 8.6, "centre_eV": -2.22, "lower_mark_eV": -5.0, "upper_mark_eV": -0.5}, "Zn 3d": {"electrons_per_atom": 10.0, "centre_eV": -6.79, "lower_mark_eV": -7.2, "upper_mark_eV": -5.8}}, "states_at_the_fermi_level_per_eV_per_atom": 0.47, "mean_states_per_eV_per_atom_in_ranges_from_the_fermi_level": {"−1.5 to 0 eV": 1.19, "−0.3 to 0 eV": 0.67, "0 to 0.3 eV": 0.51, "0 to 1.5 eV": 0.45}, "shares_at_the_fermi_level_percent": {"Rh 4d": 69, "Co 3d": 11, "Zn 3d": 2, "the rest": 18}, "states_at_the_fermi_level_per_eV_per_atom_of_its_element": {"Co 3d": 0.54, "Rh 4d": 0.65, "Zn 3d": 0.02}}, "ground_state": {"method": "r²SCAN", "program": "our DFT code", "energy_above_hull_meV_per_atom": 4, "magnetic_order": "antiferromagnetic"}, "notes_on_the_results": {"notes": ["Within 1.5 eV of the Fermi level the density of states, per eV and atom and averaged over about 0.1 eV, is highest (1.44) at −0.55 eV. Within 1.5 eV of the Fermi level it is lowest (0.23) at +1.45 eV.", "The remaining notes are on the crystal's structure and ground state.", "The ground state leaves out spin–orbit coupling, which is strong on Rh, and can change or remove the moments, and with them the order and any gap."]}, "run_times": {"this_property": ["Our DFT code, r²SCAN single point with density of states (20 atoms, 432 k-points, 1,452-point k-mesh for the density of states, spin-polarised): 2.2 min on 16 vCPUs (AMD EPYC)."]}}